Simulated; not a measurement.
{"formula": "SiOF2", "space_group": "Pbcm", "property": "phonon spectrum", "method": {"name": "harmonic phonons by finite displacements in r²SCAN+rVV10", "program": "Our DFT code for the forces and phonopy 4.13 for the interpolation, with our own scripts for the force constants and sums", "known_error": "In our tests of r²SCAN, 11 of 136 crystals with a measured structure had an imaginary mode, and in 7 crystals whose lowest mode was at 20i to 73i cm⁻¹, VASP's lay within 9 cm⁻¹ of it."}, "notes": ["The force constants are from frozen waves at 8 distinct wavevectors, on a superlattice that is at least 10 Å across.", "The LO–TO splitting is from Born charges and ε∞ found by perturbation theory in our DFT code with r²SCAN.", "The optical frequencies at Γ are without the shift of the longitudinal modes.", "The zone's boundary is listed only where a wave doubles the cell.", "The dispersion's lines are in the reciprocal axes of the conventional cell, and run from Γ up to the wave that doubles the primitive cell. A point with * is interpolated, which is least sure for the lowest branches, and can make a real mode imaginary. At ζ = 0 the longitudinal modes have their shift for that direction.", "A negative frequency is an imaginary one.", "Wavevectors q are in the reciprocal axes of the conventional cell.", "The remaining notes are on the crystal's structure and ground state.", "The gap of a halide in r²SCAN+rVV10 is typically 25 to 35% too narrow, by our tests."], "caution": "Some of these results are doubtful; see the notes after them.", "values": {"has_imaginary_modes": true, "most_imaginary_frequency_cm-1": -25, "most_imaginary_at": "q = (1/2, 0, 0)", "highest_frequency_cm-1": 1291, "optical_frequencies_at_gamma_cm-1": [40, 50, 84, 84, 88, 93, 93, 107, 110, 151, 167, 202, 243, 248, 252, 254, 255, 273, 290, 326, 340, 377, 379, 390, 397, 403, 412, 415, 426, 554, 571, 820, 834, 840, 849, 922, 936, 946, 952, 982, 996, 1144, 1145, 1199, 1201], "highest_longitudinal_frequency_at_gamma_cm-1": 1291, "frequencies_at_zone_boundary_cm-1": {"q = (1/2, 0, 0)": [-25, 35, 54, 62, 66, 67, 77, 83, 87, 95, 103, 107, 130, 173, 205, 242, 246, 253, 257, 260, 280, 290, 332, 333, 379, 381, 386, 401, 404, 415, 418, 423, 573, 574, 824, 830, 843, 846, 947, 949, 950, 953, 1002, 1022, 1144, 1144, 1198, 1202], "q = (0, 1/2, 0)": [26, 26, 57, 57, 81, 81, 99, 99, 106, 106, 127, 127, 139, 139, 215, 215, 238, 238, 262, 262, 275, 275, 335, 335, 385, 385, 397, 397, 402, 402, 450, 450, 561, 561, 825, 825, 854, 854, 931, 931, 970, 970, 976, 976, 1145, 1145, 1229, 1229], "q = (1/2, 1/2, 0)": [38, 38, 59, 59, 74, 74, 102, 102, 109, 109, 125, 125, 133, 133, 213, 213, 242, 242, 261, 261, 275, 275, 337, 337, 381, 381, 400, 400, 401, 401, 440, 440, 562, 562, 825, 825, 849, 849, 925, 925, 972, 972, 990, 990, 1145, 1145, 1221, 1221], "q = (0, 1/2, 1/2)": [52, 52, 52, 52, 87, 87, 87, 87, 136, 136, 136, 136, 225, 225, 225, 225, 270, 270, 270, 270, 303, 303, 303, 303, 358, 358, 358, 358, 442, 442, 442, 442, 655, 655, 655, 655, 912, 912, 912, 912, 973, 973, 973, 973, 1211, 1211, 1211, 1211], "q = (1/2, 1/2, 1/2)": [55, 55, 55, 55, 90, 90, 90, 90, 133, 133, 133, 133, 224, 224, 224, 224, 272, 272, 272, 272, 302, 302, 302, 302, 357, 357, 357, 357, 442, 442, 442, 442, 654, 654, 654, 654, 905, 905, 905, 905, 982, 982, 982, 982, 1208, 1208, 1208, 1208], "q = (0, 0, 1/2)": [60, 60, 60, 60, 79, 79, 89, 89, 118, 118, 157, 157, 215, 215, 226, 226, 267, 267, 272, 272, 297, 297, 308, 308, 356, 356, 367, 367, 435, 435, 454, 454, 649, 649, 672, 672, 903, 903, 910, 910, 960, 960, 972, 972, 1198, 1198, 1254, 1254], "q = (1/2, 0, 1/2)": [68, 68, 72, 72, 85, 85, 89, 89, 112, 112, 142, 142, 215, 215, 229, 229, 267, 267, 271, 271, 301, 301, 304, 304, 354, 354, 367, 367, 433, 433, 458, 458, 654, 654, 660, 660, 906, 906, 915, 915, 965, 965, 970, 970, 1218, 1218, 1223, 1223]}, "dispersion_cm-1": {"(ζ, 0, 0)": {"ζ = 0": [0, 0, 0, 40, 50, 84, 84, 88, 93, 93, 107, 110, 152, 167, 202, 243, 248, 252, 254, 255, 284, 290, 326, 340, 377, 379, 390, 397, 403, 412, 421, 426, 571, 577, 820, 834, 840, 849, 936, 946, 952, 967, 996, 1025, 1144, 1145, 1199, 1201], "ζ = 1/4*": [-20, 23, 39, 48, 53, 79, 83, 89, 90, 95, 102, 107, 143, 170, 203, 243, 247, 254, 256, 256, 282, 290, 328, 337, 379, 379, 388, 398, 403, 413, 420, 425, 571, 576, 822, 832, 841, 847, 940, 947, 951, 962, 999, 1023, 1144, 1145, 1198, 1201], "ζ = 1/2": [-25, 35, 54, 62, 66, 67, 77, 83, 87, 95, 103, 107, 130, 173, 205, 242, 246, 253, 257, 260, 280, 290, 332, 333, 379, 381, 386, 401, 404, 415, 418, 423, 573, 574, 824, 830, 843, 846, 947, 949, 950, 953, 1002, 1022, 1144, 1144, 1198, 1202]}, "(0, ζ, 0)": {"ζ = 0": [0, 0, 0, 40, 50, 84, 85, 88, 93, 93, 107, 110, 151, 167, 202, 243, 248, 252, 255, 260, 273, 290, 326, 340, 377, 379, 390, 397, 403, 415, 426, 461, 554, 571, 820, 834, 849, 863, 922, 936, 946, 974, 982, 996, 1144, 1145, 1199, 1255], "ζ = 1/6*": [-11, 23, 28, 51, 59, 82, 84, 89, 93, 109, 109, 109, 148, 160, 210, 235, 241, 253, 254, 262, 272, 288, 328, 339, 379, 380, 391, 397, 402, 412, 432, 459, 555, 569, 821, 832, 849, 861, 923, 937, 950, 974, 981, 992, 1144, 1145, 1204, 1252], "ζ = 1/4*": [-8, 30, 38, 60, 64, 81, 85, 93, 99, 107, 112, 118, 144, 153, 217, 228, 234, 252, 255, 265, 270, 286, 329, 339, 381, 382, 392, 398, 401, 409, 436, 458, 556, 567, 822, 831, 850, 860, 924, 937, 954, 974, 980, 987, 1144, 1145, 1209, 1248], "ζ = 1/2": [26, 26, 57, 57, 81, 81, 99, 99, 106, 106, 127, 127, 139, 139, 215, 215, 238, 238, 262, 262, 275, 275, 335, 335, 385, 385, 397, 397, 402, 402, 450, 450, 561, 561, 825, 825, 854, 854, 931, 931, 970, 970, 976, 976, 1145, 1145, 1229, 1229]}, "(0, 0, ζ)": {"ζ = 0": [0, 0, 0, 40, 50, 84, 84, 88, 93, 93, 107, 110, 151, 167, 205, 243, 248, 252, 254, 255, 273, 290, 326, 340, 379, 390, 397, 403, 412, 415, 426, 457, 554, 571, 820, 834, 840, 849, 922, 936, 946, 952, 982, 996, 1145, 1199, 1201, 1291], "ζ = 1/4*": [36, 40, 51, 67, 70, 79, 81, 85, 104, 136, 148, 154, 167, 189, 231, 236, 238, 250, 254, 275, 275, 276, 313, 328, 369, 375, 395, 396, 416, 422, 434, 469, 574, 594, 745, 766, 876, 893, 917, 926, 949, 958, 975, 988, 1168, 1202, 1218, 1281], "ζ = 1/2": [60, 60, 60, 60, 79, 79, 89, 89, 118, 118, 157, 157, 215, 215, 226, 226, 267, 267, 272, 272, 297, 297, 308, 308, 356, 356, 367, 367, 435, 435, 454, 454, 649, 649, 672, 672, 903, 903, 910, 910, 960, 960, 972, 972, 1198, 1198, 1254, 1254]}}, "density_of_states": {"bin_width_cm-1": 100, "percent_of_modes": [16, 11, 18, 12, 9, 3, 2, 2, 4, 13, 0, 3, 5], "percent_imaginary": 0.3}, "mean_frequency_cm-1": null, "zero_point_energy_meV_per_atom": null, "vibrational_entropy_J_per_K_mol_atoms": null, "isochoric_heat_capacity_J_per_K_mol_atoms": null}, "structure": {"cell": {"a": 7.021, "b": 5.553, "c": 5.321}, "sites": [["Si", "4d", 0.2318, 0.1085, 0.25], ["O", "4c", 0.2895, 0.25, 0], ["F", "4d", 0.0097, 0.0616, 0.25], ["F", "4d", 0.3325, 0.8566, 0.25]], "relaxed_in": "r²SCAN+rVV10", "starting_structure": "a calculated one from the Open Quantum Materials Database"}, "ground_state": {"method": "r²SCAN+rVV10", "program": "our DFT code", "energy_above_hull_meV_per_atom": 11, "magnetic_order": "none"}, "notes_on_the_results": {"notes": ["There are imaginary modes at 1 of the 8 wavevectors that were calculated. The lowest calculated mode is 25i cm⁻¹ at q = (1/2, 0, 0). It has 44% of its kinetic energy on F, 34% on Si and 22% on O, and moves the atoms mostly along b. So the crystal would probably distort at 0 K, unless zero-point motion prevents it. Heat can make such a structure stable, which harmonic phonons can't show.", "The sums over the modes don't count as values, since they need every mode to be real. With every imaginary mode, which is 0.3% of all, taken as a real one of the same size, the sums over the zone give a mean frequency of 465 cm⁻¹, a zero-point energy of 86.6 meV per atom, and at 298 K an entropy of 20.4 and a heat capacity of 16.8 J/(K·mol of atoms). The lowest gap in the spectrum runs from 340 to 348 cm⁻¹.", "The remaining notes are on the crystal's structure and ground state.", "The crystal lies 11 meV per atom above another structure of this formula, one from our own calculations in space group P2_12_12_1."]}, "run_times": {"this_property": ["Our DFT code, r²SCAN+rVV10 single point (16 atoms, 64 k-points): 20 s on 4 vCPUs (Intel Xeon).", "Our DFT code, r²SCAN+rVV10 single point, 64 runs: from 3 s (16 atoms, 64 k-points) to 21 s (32 atoms, 32 k-points) on 16 vCPUs, summing to 11 min.", "Our DFT code, r²SCAN DFPT permittivity and Born charges with their ground state (16 atoms, 48 k-points, further k-points of its own for the field's response): 15 s on 16 vCPUs (Intel Xeon).", "phonopy, phonon spectrum and thermal properties from given force constants (16 atoms): 9 s on 4 vCPUs (Intel Xeon).", "phonopy, phonon density of states from given force constants (16 atoms): 3 s on 4 vCPUs (Intel Xeon).", "phonopy, phonon dispersion from given force constants (16 atoms): 3 s on 4 vCPUs (Intel Xeon).", "Together these used 2.9 vCPU-hours."]}}